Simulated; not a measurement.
{"formula": "Rb2TlV2F7", "space_group": "I4/mmm", "property": "band gap", "method": {"name": "HSE06, without phonons or spin–orbit coupling, but for the values that name the coupling", "program": "dft", "known_error": "In our tests on 44 magnetic insulators of 3d metals, HSE06 missed the measured gap, mostly an edge of absorption, by 0.7 eV on average, and was usually too wide."}, "notes": ["Whether the gap is direct is judged in the zone of the magnetic cell, which is twice as large as the crystal's primitive cell and folds its bands.", "Excitations within a partly filled d shell can absorb light far below this gap.", "That is with the moments along c, and is only an estimate, since a magnet's band edges may be other states in the two methods.", "The remaining notes are on the crystal's structure and ground state.", "r²SCAN+U can choose the wrong magnetic order, or give one to a crystal that really has none."], "values": {"band_gap_eV": 2.86, "gap_type": "direct", "least_direct_gap_eV": 2.86, "band_gap_with_spin_orbit_eV": 2.54, "sizes_of_the_largest_moments_within_atomic_spheres_μB": {"V": 2.27}}, "structure": {"cell": {"a": 4.179, "c": 22.229}, "sites": [["Rb", "4e", 0, 0, 0.1857], ["Tl", "2a", 0, 0, 0], ["V", "4e", 0, 0, 0.4052], ["F", "2b", 0, 0, 0.5], ["F", "4e", 0, 0, 0.3118], ["F", "8g", 0, 0.5, 0.0956]], "relaxed_in": "r²SCAN+U (U = 1 eV on V)", "starting_structure": "a calculated one from the Alexandria database"}, "ground_state": {"method": "r²SCAN+U", "program": "dft", "energy_above_hull_meV_per_atom": 31, "band_gap_eV": 2.0, "band_gap_with_spin_orbit_eV": 1.68, "magnetic_order": "antiferromagnetic"}, "notes_on_the_results": {"notes": ["The gap with spin–orbit coupling is HSE06's, less the 0.32 eV that the coupling takes from the gap in r²SCAN+U on this structure."]}, "run_times": {"this_property": ["HSE06 single point with band energies (24 atoms, 36 k-points, bands at 3 k-points, spin-polarised): 3.7 min on 16 vCPUs (Intel Xeon)."]}}